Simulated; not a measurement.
{"formula": "SrNi4P2", "space_group": "R-3m", "property": "Bader charges", "method": {"name": "r²SCAN, with Bader's analysis of the density", "program": "our DFT code", "known_error": "In our tests on over 100 crystals, our DFT code's and VASP's mean charges of an element differed by 0.01 e in the median, and by about 0.3 e at most, in perchlorates, where our DFT code's match a calculation with all the electrons."}, "notes": ["Sites are numbered by element in the order of the structure's list, and are given only where an element's atoms differ by 0.05 e or more.", "A Bader charge is not an oxidation state: in a salt it's usually smaller, and in an alloy it also counts how the atoms share the space.", "Our own script averages the atoms' charges, and gives any maximum of the density on a bond between two like atoms of a non-metal or metalloid to those atoms.", "Electrons between the atoms, as in an electride, count as an atom's unless the density has a maximum there."], "caution": "The crystal's structure or ground state is in some doubt; see the notes after the results.", "structure": {"cell": {"a": 3.873, "c": 23.265}, "sites": [["Sr", "3a", 0, 0, 0], ["Ni", "6c", 0, 0, 0.1431], ["Ni", "6c", 0, 0, 0.4368], ["P", "6c", 0, 0, 0.2384]], "relaxed_in": "r²SCAN", "starting_structure": "a calculated one from the Alexandria database"}, "values": {"mean_charges_e": {"Sr": 1.36, "Ni": 0.04, "P": -0.75}, "charges_of_unlike_sites_e": {"Ni1": 0.13, "Ni2": -0.06}, "mean_basin_volumes_Å3": {"Sr": 18.3, "Ni": 11.7, "P": 17.8}}, "ground_state": {"method": "r²SCAN", "program": "our DFT code", "energy_above_hull_meV_per_atom": 69, "magnetic_order": "antiferromagnetic", "kind_of_order_is_decided_in_this_method": false}, "notes_on_the_results": {"notes": ["The remaining notes are on the crystal's structure and ground state.", "The magnetic order is undecided, since the lowest states are too close to rank with confidence. DFT often gives a metal weak moments that the real one lacks, so this one's may not be real."]}, "run_times": {"this_property": ["Our DFT code, r²SCAN single point with Bader charges (14 atoms, 675 k-points, spin-polarised): 31 s on 16 vCPUs (AMD EPYC)."]}}